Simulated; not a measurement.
{"formula": "LaFeGe3", "space_group": "I4mm", "property": "plasma frequency and Fermi velocity", "method": {"name": "r²SCAN", "program": "The DFT code and BoltzTraP2 26.3.1", "known_error": "In our tests on 28 metals, its plasma frequencies missed the measured ones by 13% in the median and were mostly too high, most of all in the magnets Fe and FeSn, at 1.7 and 2.6 times the measured."}, "notes": ["BoltzTraP2 interpolated the bands from 528 irreducible k-points. The sums over the Fermi surface are at 300 K, without spin–orbit coupling. The plasma frequency is Drude's, unscreened. All electrons are taken to have one mean free path λ, which isn't calculated. Correlations that make electrons heavier are left out.", "These are the figures of the magnetic order that is given, and can change much with that order.", "The remaining notes are on the crystal's structure and ground state.", "r²SCAN puts the magnetic metals Cr, Fe and Co too low in energy beside many of their compounds, so one that has been made can seem unstable, most of all where that element is among its competing phases.", "r²SCAN can give a metal moments that are too large, or that the real one lacks, and can choose the wrong order."], "structure": {"cell": {"a": 4.404, "c": 9.913}, "sites": [["La", "2a", 0, 0, 0], ["Fe", "2a", 0, 0, 0.33], ["Ge", "2a", 0, 0, 0.5633], ["Ge", "4b", 0, 0.5, 0.2404]], "relaxed_in": "r²SCAN", "starting_structure": "a measured one from the Crystallography Open Database"}, "values": {"plasma_frequency_eV": 3.32, "rms_fermi_velocity_1e5_m_per_s": 5.01, "resistivity_times_mean_free_path_1e-16_ohm_m2": 24.2, "lowest_plasma_frequency_eV": 3.31, "highest_plasma_frequency_eV": 3.32, "resistivity_times_mean_free_path_along_best_axis_1e-16_ohm_m2": 23.2, "resistivity_times_mean_free_path_along_worst_axis_1e-16_ohm_m2": 24.7, "spin_polarisation_of_current_percent": 50}, "ground_state": {"method": "r²SCAN", "program": "dft", "energy_above_hull_meV_per_atom": 32, "magnetic_order": "ferromagnetic"}, "notes_on_the_results": {"notes": ["The plasma frequency is 3.31 eV in the ab plane and 3.32 along c, with a root mean square of 3.32.", "The resistivity times λ is 24.7 × 10⁻¹⁶ Ω m² in the ab plane and 23.2 along c, with a harmonic mean of 24.2.", "The mean plasma frequency is 2.87 eV for the majority spin and 1.65 eV for the minority spin, which add in squares. In these sums the two spins have 0.18 and 0.15 states per eV and atom, with root-mean-square velocities of 5.89 and 3.69 × 10⁵ m/s. With one relaxation time, the current's spin polarisation is 50%, in favour of the majority spin."]}, "run_times": {"this_property": ["r²SCAN single point with band energies (5 atoms, 1,024 k-points, bands at 89 k-points, spin-polarised): 25 s on 4 vCPUs (AMD EPYC).", "r²SCAN single point with band energies, 4 runs (5 atoms, 1,024 k-points, spin-polarised): from 18 s (bands at 180 k-points) to 75 s (bands at 528 k-points) on 16 vCPUs (AMD EPYC), summing to 2.3 min.", "BoltzTraP2, band interpolation and Boltzmann transport, 3 runs (5 atoms, 7 bands): from 10 s (89 irreducible k-points) to 12 s (528 irreducible k-points) on 4 vCPUs (AMD EPYC), summing to 33 s.", "Together these used 40 vCPU-minutes."]}}